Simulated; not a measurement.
{"formula": "LaTiNbO6", "space_group": "Pna2_1", "property": "band gap", "method": {"name": "HSE06, without phonons or spin–orbit coupling, but for the values that name the coupling", "program": "dft"}, "notes": ["HSE06's band edges were sought on its k-mesh, at points where the ground state's bands lie at or near their edges, and where its own levels pointed to a narrower gap. So a place that symmetry doesn't fix is usually taken from those bands, and is only rough.", "Coordinates of k are in the reciprocal axes of the conventional cell."], "values": {"band_gap_eV": 4.45, "gap_type": "direct", "valence_top_at": "near k = (0, 0.13, 0)", "conduction_bottom_at": "near k = (0, 0.13, 0)", "least_direct_gap_eV": 4.45, "band_gap_with_spin_orbit_eV": 4.44}, "structure": {"cell": {"a": 10.986, "b": 5.453, "c": 7.567}, "sites": [["La", "4a", 0.0407, 0.0421, 0], ["Ti", "4a", 0.141, 0.5328, 0.2619], ["Nb", "4a", 0.1476, 0.5346, 0.7484], ["O", "4a", 0.0267, 0.2734, 0.7136], ["O", "4a", 0.0275, 0.2716, 0.2847], ["O", "4a", 0.1244, 0.6482, 0.4966], ["O", "4a", 0.1442, 0.4599, -0.0014], ["O", "4a", 0.2091, 0.8662, 0.194], ["O", "4a", 0.212, 0.8715, 0.8015]], "relaxed_in": "r²SCAN", "starting_structure": "a calculated one from the Materials Project"}, "ground_state": {"method": "r²SCAN", "program": "dft", "energy_above_hull_meV_per_atom": 0, "band_gap_eV": 3.37, "magnetic_order": "none"}, "notes_on_the_results": {"notes": ["The conduction bands are as low at Γ, to within 0.01 eV.", "The gap with spin–orbit coupling is HSE06's, less the 0.01 eV that the coupling takes from the gap in r²SCAN on this structure."], "on_the_method": {"known_error": "In our tests on 35 oxides of early transition metals to which it gave over 4 eV, HSE06's gap was always wider than the measured one, mostly an edge of absorption, by 1.0 eV on average."}}, "run_times": {"this_property": ["HSE06 single point with band energies (36 atoms, 18 k-points, bands at 7 k-points): 46 s on 16 vCPUs (AMD EPYC).", "r²SCAN+SOC single point with band energies (36 atoms, 24 k-points, with a search for the band edges over many further k-points): 3.0 min on 16 vCPUs (AMD EPYC).", "Together these used 60 vCPU-minutes.", "Of these, the runs added for a study of the band edges with spin–orbit coupling (methods run: r²SCAN+SOC) used 47 vCPU-minutes.", "A calculation may also rest on runs that weren't added for it."]}}